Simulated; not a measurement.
{"formula": "SrMnFeAs2", "space_group": "I-4m2", "property": "Bader charges", "method": {"name": "r²SCAN, with Bader's analysis of the density", "program": "our DFT code", "known_error": "In our tests on over 100 crystals, our DFT code's and VASP's mean charges of an element differed by 0.01 e in the median, and by about 0.3 e at most, in perchlorates, where our DFT code's match a calculation with all the electrons."}, "notes": ["A Bader charge is not an oxidation state: in a salt it's usually smaller, and in an alloy it also counts how the atoms share the space.", "Our own script averages the atoms' charges, and gives any maximum of the density on a bond between two like atoms of a non-metal or metalloid to those atoms.", "Electrons between the atoms, as in an electride, count as an atom's unless the density has a maximum there.", "The remaining notes are on the crystal's structure and ground state.", "r²SCAN puts the magnetic metals Cr, Fe and Co too low in energy beside many of their compounds, so one that has been made can seem unstable, most of all where that element is among its competing phases.", "r²SCAN can give a metal moments that are too large, or that the real one lacks, and can choose the wrong order."], "caution": "The crystal's structure or ground state is in some doubt; see the notes after the results.", "values": {"mean_charges_e": {"Sr": 1.47, "Mn": 0.72, "Fe": 0.49, "As": -1.34}, "mean_basin_volumes_Å3": {"Sr": 19.7, "Mn": 13.2, "Fe": 13.8, "As": 28.6}}, "structure": {"cell": {"a": 3.996, "c": 13.025}, "sites": [["Sr", "2a", 0, 0, 0], ["Mn", "2c", 0, 0.5, 0.25], ["Fe", "2d", 0, 0.5, 0.75], ["As", "4e", 0, 0, 0.3637]], "relaxed_in": "r²SCAN", "starting_structure": "a calculated one from the Alexandria database"}, "ground_state": {"method": "r²SCAN", "program": "our DFT code", "energy_above_hull_meV_per_atom": 39, "magnetic_order": "antiferromagnetic"}, "notes_on_the_results": {"notes": ["The remaining notes are on the crystal's structure and ground state.", "In its magnetic order, a distortion strains the crystal by up to 1.5% and shifts atoms by up to 0.08 Å, which is averaged out in the structure that is given.", "The ground state's bands, in r²SCAN, touch or overlap only slightly, and that functional can close a real gap."]}, "run_times": {"this_property": ["Our DFT code, r²SCAN single point with Bader charges (20 atoms, 240 k-points, spin-polarised): 88 s on 16 vCPUs (AMD EPYC)."]}}